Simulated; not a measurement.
{"formula": "Ta2V11", "space_group": "R-3m", "property": "orbital make-up of the electronic states", "method": {"name": "r²SCAN, with Löwdin's projections of the states", "program": "our DFT code", "known_error": "In our tests on 61 crystals, our DFT code and VASP agreed within 0.05 eV on a centre and 1 point on a share nine times in ten, but another choice of orbitals often changes a share by 10 to 60% of itself, and typically moves a centre by 0.1 eV, or by 0.3 for an early metal's d and 0.7 for a metal's p."}, "notes": ["Our DFT code projects the states on free atoms' orbitals, made orthogonal by Löwdin's method, and our own script averages over energy, so counts and shares are approximate.", "A shell's centre is the mean energy of the middle 80% of its filled states, over all its element's atoms, and its marks are the means around their 10% and 90% points. Its count includes its share of the bonds, so a formally empty shell has one too.", "Energies are from the Fermi level, and states are counted down to −17 eV. A shell may have gaps between its marks, so its centre is a mean and needn't be a level. Weight in a distant band can pull a mark far out, and the centre too.", "Densities of states are of both spins, and are converged to about 5%, except beside narrow peaks and in dips. Those at the Fermi level are averaged over about 0.1 eV, so beside a steep edge they take in its tail.", "The rest of the states lies in shells that aren't named, such as most elements' outer s, or in no orbital, as between the atoms. Most metals' empty p shells aren't projected on, so their neighbours' counts and shares take in part of that weight.", "These states are calculated without spin–orbit coupling, which would split Ta 5d.", "The remaining notes are on the crystal's structure and ground state.", "r²SCAN can give a metal moments that are too large, or that the real one lacks, and can choose the wrong order."], "values": {"filled_shells": {"Ta 5d": {"electrons_per_atom": 4.0, "centre_eV": -1.62, "lower_mark_eV": -3.3, "upper_mark_eV": -0.5}, "V 3d": {"electrons_per_atom": 4.0, "centre_eV": -1.32, "lower_mark_eV": -3.0, "upper_mark_eV": -0.3}}, "states_at_the_fermi_level_per_eV_per_atom": 0.85, "mean_states_per_eV_per_atom_in_ranges_from_the_fermi_level": {"−1.5 to 0 eV": 1.82, "−0.3 to 0 eV": 1.34, "0 to 0.3 eV": 0.67, "0 to 1.5 eV": 0.91}, "shares_at_the_fermi_level_percent": {"V 3d": 78, "Ta 5d": 6, "the rest": 16}, "states_at_the_fermi_level_per_eV_per_atom_of_its_element": {"Ta 5d": 0.35, "V 3d": 0.78}}, "structure": {"cell": {"a": 4.932, "c": 26.867}, "sites": [["Ta", "6c", 0, 0, 0.352], ["V", "3a", 0, 0, 0], ["V", "6c", 0, 0, 0.1674], ["V", "6c", 0, 0, 0.457], ["V", "18h", 0.1655, 0.8345, 0.7446]], "relaxed_in": "r²SCAN", "starting_structure": "a calculated one from the Open Quantum Materials Database"}, "ground_state": {"method": "r²SCAN", "program": "our DFT code", "energy_above_hull_meV_per_atom": 63, "magnetic_order": "ferrimagnetic"}, "notes_on_the_results": {"notes": ["Within 1.5 eV of the Fermi level the density of states, per eV and atom and averaged over about 0.1 eV, is highest (2.35) at −0.95 eV. It stays above half of that from −1.58 to −0.08 eV, which reaches beyond those 1.5 eV. Within 1.5 eV of the Fermi level it is lowest (0.52) at +0.55 eV."]}, "run_times": {"this_property": ["Our DFT code, r²SCAN single point with density of states (13 atoms, 9×9×9 k-mesh, 16×16×16 k-mesh for the density of states, spin-polarised): 85 s on 16 vCPUs (AMD EPYC)."]}}